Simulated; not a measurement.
{"material": "KNbO₃/KTaO₃ on KNbO₃(001)", "family": "junctions of perovskite oxides", "design": {"substrate": "KNbO3", "face": "001", "first": "KNbO3", "second": "KTaO3"}, "junction": "KNbO₃/KTaO₃ on KNbO₃(001)", "structure": "perovskite", "substrate": "KNbO₃", "face": "(001)", "method": {"program": "dft", "version": "0.2.0 for most permittivities and relaxations of superlattices", "settings": "PAW at 520 eV. Each layer is relaxed in r²SCAN as a strained bulk crystal. Its band edges are those of a dielectric-dependent hybrid, which is PBE0 with its share of exact exchange set once to the inverse of the layer's electronic permittivity in r²SCAN. r²SCAN adds the shifts from a finer k-mesh and from spin–orbit coupling. The potentials at the atoms of an r²SCAN superlattice line up the two layers, whose middles are held while the interfaces relax, and the barriers are the mean of its two interfaces'."}, "check_against_measurements": {"summary": "The barrier for holes was compared with five measured junctions (Schafranek et al., 2011; Treske et al., 2015; Baniecki et al., 2017; Kim et al., 2019; Hoffmann et al., 2026), which are too few for a verdict. Two of the five are photoemission values that their authors think 0.3 and 0.4 eV too small, and two more junctions were left out since laboratories disagree. Its mean error was 0.58 eV in a value, more than the measured values' mean size of 0.34 eV, and 0.43 eV in a change between two junctions, which beats predicting no change (0.73 eV) only through one of the five. Two barriers calculated as 1.1 eV were measured as 0.16 and 0.30 eV, and one calculated as −0.54 eV as 0.15 eV. HSE06, which hadn't been chosen beforehand, did better on the same five, with 0.37 eV in a value and 0.16 eV in a change. The barrier for electrons did worse than predicting no change, with a mean error of 1.2 eV on six junctions, whose values were derived from valence offsets and gaps, or from tunnelling fits that their authors call underestimates (Kim et al., 2017 and 2019; Cho et al., 2021). Alloys and the gaps are unchecked.", "properties": {"barrier for holes": {"bar": "missed, with too few cases, an error in a change of 0.43 eV, against a bar of 0.35 and 0.73 for predicting no change, and an error in a value of 0.58 eV, against a bar of 0.17", "least_change_taken_as_resolved": "0.75 eV"}}, "failed": {"barrier for electrons": "an error in a change of 0.83 eV, against a bar of 0.13 and 0.27 for predicting no change"}}, "warnings": "An alloy is one small ordered cell, the interfaces are undoped, and the atoms don't vibrate. Whether a layer could be grown, or would relax its strain, separate or take another structure, is untested. Each bulk layer keeps a centre of inversion, so a ferroelectric is calculated unpolarised. The superlattice's free planes can polarise. In five junctions with a titanate, barring their moves in the plane changed the r²SCAN line-up by up to 0.05 eV. Relaxed in the DFT code's r²SCAN, eleven alloys' lattice constants lay from 0.1% below to 0.8% above the interpolated ones, so an alloy's strains can be out by that much. Two B cations in equal amounts are in rock-salt order, whose gap may be far from a random alloy's. The layers share an AO plane at one interface and a BO₂ plane at the other, and the barriers are the mean of the two. Those planes leave no charge even where the cations' valences differ, so any electron gas is left out.", "definitions": "The barrier for electrons is the second layer's conduction edge less the first's, and that for holes is the first's valence edge less the second's. Of the four methods, the last is the result, and the only one that the check against measurements speaks of. The substrate only sets the lattice in the plane. Strain is positive under tension, against a lattice that in an alloy is interpolated linearly between calculated ones.", "barriers_from_the_first_layer_into_the_second_eV": {"r²SCAN": {"electrons": 0.632, "holes": 0.035}, "HSE06": {"electrons": 0.707, "holes": 0.032}, "dielectric-dependent hybrid": {"electrons": 0.768, "holes": 0.199}, "that hybrid with spin–orbit coupling": {"electrons": 0.661, "holes": 0.205}}, "calculated_alignment": "straddling (type I)", "layers": [{"material": "KNbO₃", "is_an_ordered_model_of_an_alloy": false, "strains_along_the_cell_vectors_in_the_plane_percent": [0.0, 0.0], "principal_strains_in_the_plane_percent": [0.0, 0.0], "strain_along_the_growth_percent": 0.0, "mean_bonds_A": {"Nb–O": 1.998}, "mean_B_O_B_angles_degrees": {"in the plane": 180.0, "across the plane": 180.0}, "electronic_permittivity_r2scan": 5.73, "share_of_exact_exchange": 0.174, "orbitals_of_the_edges_r2scan": {"valence": {"O 2p": 1.0}, "conduction": {"Nb 4d": 1.0}}, "gap_eV": {"r²SCAN": 1.947, "HSE06": 2.828, "dielectric-dependent hybrid": 2.934, "that hybrid with spin–orbit coupling": 2.889}, "structure_before_relaxing_A": {"symbols": ["O", "O", "O", "O", "O", "O", "O", "O", "O", "O", "O", "O", "Nb", "Nb", "Nb", "Nb", "K", "K", "K", "K"], "cell": [[5.652, 0.0, 0.0], [0.0, 5.652, 0.0], [0.0, 0.0, 7.992]], "positions": [[1.2717, 1.5543, -0.199828], [4.0977, 1.2717, 0.199828], [1.5543, 4.3803, -0.199828], [4.3803, 4.0977, 0.199828], [0.28256, 0.0, 1.998], [2.54344, 2.826, 1.998], [1.2717, 1.5543, 4.195828], [4.0977, 1.2717, 3.796172], [1.5543, 4.3803, 4.195828], [4.3803, 4.0977, 3.796172], [-0.28256, 0.0, 5.994], [3.10856, 2.826, 5.994], [0.0, 0.0, 0.0], [2.826, 2.826, 0.0], [0.0, 0.0, 3.996], [2.826, 2.826, 3.996], [2.826, 0.0, 1.998], [0.0, 2.826, 1.998], [2.826, 0.0, 5.994], [0.0, 2.826, 5.994]]}, "structure_after_relaxing_A": {"symbols": ["O", "O", "O", "O", "O", "O", "O", "O", "O", "O", "O", "O", "Nb", "Nb", "Nb", "Nb", "K", "K", "K", "K"], "cell": [[5.652, 0.0, 0.0], [0.0, 5.652, 0.0], [0.0, 0.0, 7.992261]], "positions": [[1.413109, 1.412932, 7.992041], [4.239109, 1.413068, 0.00022], [1.412891, 4.238932, 7.992041], [4.238891, 4.239068, 0.00022], [-0.000508, -0.000347, 1.998065], [2.826508, 2.825653, 1.998065], [1.413109, 1.412932, 3.99635], [4.239109, 1.413068, 3.99591], [1.412891, 4.238932, 3.99635], [4.238891, 4.239068, 3.99591], [5.652508, 0.000347, 5.994196], [2.825492, 2.826347, 5.994196], [0.0, -0.0, 0.0], [2.826, 2.826, 0.0], [0.0, -0.0, 3.99613], [2.826, 2.826, 3.99613], [2.825328, -0.000307, 1.998065], [0.000672, 2.825693, 1.998065], [2.826672, 0.000307, 5.994196], [-0.000672, 2.826307, 5.994196]]}}, {"material": "KTaO₃", "is_an_ordered_model_of_an_alloy": false, "strains_along_the_cell_vectors_in_the_plane_percent": [0.16, 0.16], "principal_strains_in_the_plane_percent": [0.16, 0.16], "strain_along_the_growth_percent": -0.05, "mean_bonds_A": {"Ta–O": 1.997}, "mean_B_O_B_angles_degrees": {"in the plane": 180.0, "across the plane": 180.0}, "electronic_permittivity_r2scan": 4.91, "share_of_exact_exchange": 0.203, "orbitals_of_the_edges_r2scan": {"valence": {"O 2p": 1.0}, "conduction": {"Ta 5d": 1.0}}, "gap_eV": {"r²SCAN": 2.615, "HSE06": 3.567, "dielectric-dependent hybrid": 3.901, "that hybrid with spin–orbit coupling": 3.755}, "structure_before_relaxing_A": {"symbols": ["O", "O", "O", "O", "O", "O", "O", "O", "O", "O", "O", "O", "Ta", "Ta", "Ta", "Ta", "K", "K", "K", "K"], "cell": [[5.652, 0.0, 0.0], [0.0, 5.652, 0.0], [0.0, 0.0, 7.972373]], "positions": [[1.2717, 1.5543, -0.19932], [4.0977, 1.2717, 0.19932], [1.5543, 4.3803, -0.19932], [4.3803, 4.0977, 0.19932], [0.282586, 0.0, 1.993093], [2.543414, 2.826, 1.993093], [1.2717, 1.5543, 4.185506], [4.0977, 1.2717, 3.786867], [1.5543, 4.3803, 4.185506], [4.3803, 4.0977, 3.786867], [-0.282586, 0.0, 5.97928], [3.108586, 2.826, 5.97928], [0.0, 0.0, 0.0], [2.826, 2.826, 0.0], [0.0, 0.0, 3.986187], [2.826, 2.826, 3.986187], [2.826, 0.0, 1.993093], [0.0, 2.826, 1.993093], [2.826, 0.0, 5.97928], [0.0, 2.826, 5.97928]]}, "structure_after_relaxing_A": {"symbols": ["O", "O", "O", "O", "O", "O", "O", "O", "O", "O", "O", "O", "Ta", "Ta", "Ta", "Ta", "K", "K", "K", "K"], "cell": [[5.652, 0.0, 0.0], [0.0, 5.652, 0.0], [0.0, 0.0, 7.975769]], "positions": [[1.413001, 1.413006, 7.975738], [4.239001, 1.412994, 3.1e-05], [1.412999, 4.239006, 7.975738], [4.238999, 4.238994, 3.1e-05], [3.1e-05, -2.7e-05, 1.993942], [2.825969, 2.825973, 1.993942], [1.413001, 1.413006, 3.987915], [4.239001, 1.412994, 3.987854], [1.412999, 4.239006, 3.987915], [4.238999, 4.238994, 3.987854], [5.651969, 2.7e-05, 5.981826], [2.826031, 2.826027, 5.981826], [0.0, -0.0, 0.0], [2.826, 2.826, 0.0], [0.0, -0.0, 3.987884], [2.826, 2.826, 3.987884], [2.826033, -1.8e-05, 1.993942], [-3.3e-05, 2.825982, 1.993942], [2.825967, 1.8e-05, 5.981826], [3.3e-05, 2.826018, 5.981826]]}}], "superlattice": {"thicknesses_A": {"KNbO₃": 22.0, "KTaO₃": 25.9}, "atoms_held": [1, 3, 6, 8, 11, 14, 17, 20, 23, 26, 29, 31, 34, 36, 39, 42, 45, 48, 51, 53, 56, 59, 63, 66, 70, 73, 76, 79, 82, 85, 89, 92, 95, 98, 102, 105, 108, 111, 115, 118], "structure_before_relaxing_A": {"symbols": ["O", "O", "O", "O", "O", "O", "O", "O", "O", "O", "O", "O", "O", "O", "O", "O", "O", "O", "O", "O", "O", "O", "O", "O", "O", "O", "O", "O", "O", "O", "O", "O", "O", "Nb", "Nb", "Nb", "Nb", "Nb", "Nb", "Nb", "Nb", "Nb", "Nb", "Nb", "K", "K", "K", "K", "K", "K", "K", "K", "K", "K", "K", "O", "O", "O", "O", "O", "O", "O", "O", "O", "O", "O", "O", "O", "O", "O", "O", "O", "O", "O", "O", "O", "O", "O", "O", "O", "O", "O", "O", "O", "O", "O", "O", "O", "O", "O", "O", "O", "O", "O", "Ta", "Ta", "Ta", "Ta", "Ta", "Ta", "Ta", "Ta", "Ta", "Ta", "Ta", "Ta", "Ta", "K", "K", "K", "K", "K", "K", "K", "K", "K", "K", "K", "K", "K"], "cell": [[5.652, 0.0, 0.0], [0.0, 5.652, 0.0], [0.0, 0.0, 47.899967]], "positions": [[1.413109, 1.412932, 47.899747], [1.413109, 1.412932, 7.992041], [1.413109, 1.412932, 15.984302], [4.239109, 1.413068, 7.992481], [4.239109, 1.413068, 15.984742], [1.412891, 4.238932, 47.899747], [1.412891, 4.238932, 7.992041], [1.412891, 4.238932, 15.984302], [4.238891, 4.239068, 7.992481], [4.238891, 4.239068, 15.984742], [5.651492, 5.651653, 1.998065], [5.651492, 5.651653, 9.990326], [5.651492, 5.651653, 17.982587], [2.826508, 2.825653, 1.998065], [2.826508, 2.825653, 9.990326], [2.826508, 2.825653, 17.982587], [1.413109, 1.412932, 3.99635], [1.413109, 1.412932, 11.988611], [1.413109, 1.412932, 19.980872], [4.239109, 1.413068, 3.99591], [4.239109, 1.413068, 11.988171], [4.239109, 1.413068, 19.980432], [1.412891, 4.238932, 3.99635], [1.412891, 4.238932, 11.988611], [1.412891, 4.238932, 19.980872], [4.238891, 4.239068, 3.99591], [4.238891, 4.239068, 11.988171], [4.238891, 4.239068, 19.980432], [0.000508, 0.000347, 5.994196], [0.000508, 0.000347, 13.986457], [2.825492, 2.826347, 5.994196], [2.825492, 2.826347, 13.986457], [2.825492, 2.826347, 21.978718], [-0.0, -0.0, 0.0], [-0.0, -0.0, 7.992261], [-0.0, -0.0, 15.984522], [2.826, 2.826, 7.992261], [2.826, 2.826, 15.984522], [-0.0, -0.0, 3.99613], [-0.0, -0.0, 11.988391], [-0.0, -0.0, 19.980652], [2.826, 2.826, 3.99613], [2.826, 2.826, 11.988391], [2.826, 2.826, 19.980652], [2.825328, 5.651693, 1.998065], [2.825328, 5.651693, 9.990326], [2.825328, 5.651693, 17.982587], [0.000672, 2.825693, 1.998065], [0.000672, 2.825693, 9.990326], [0.000672, 2.825693, 17.982587], [2.826672, 0.000307, 5.994196], [2.826672, 0.000307, 13.986457], [5.651328, 2.826307, 5.994196], [5.651328, 2.826307, 13.986457], [5.651328, 2.826307, 21.978718], [1.413001, 1.413006, 23.972629], [1.413001, 1.413006, 31.948398], [1.413001, 1.413006, 39.924167], [4.239001, 1.412994, 23.972691], [4.239001, 1.412994, 31.94846], [4.239001, 1.412994, 39.924229], [4.239001, 1.412994, 3.1e-05], [1.412999, 4.239006, 23.972629], [1.412999, 4.239006, 31.948398], [1.412999, 4.239006, 39.924167], [4.238999, 4.238994, 23.972691], [4.238999, 4.238994, 31.94846], [4.238999, 4.238994, 39.924229], [4.238999, 4.238994, 3.1e-05], [3.1e-05, 5.651973, 25.966602], [3.1e-05, 5.651973, 33.942371], [3.1e-05, 5.651973, 41.91814], [2.825969, 2.825973, 25.966602], [2.825969, 2.825973, 33.942371], [2.825969, 2.825973, 41.91814], [1.413001, 1.413006, 27.960575], [1.413001, 1.413006, 35.936344], [1.413001, 1.413006, 43.912113], [4.239001, 1.412994, 27.960514], [4.239001, 1.412994, 35.936283], [4.239001, 1.412994, 43.912052], [1.412999, 4.239006, 27.960575], [1.412999, 4.239006, 35.936344], [1.412999, 4.239006, 43.912113], [4.238999, 4.238994, 27.960514], [4.238999, 4.238994, 35.936283], [4.238999, 4.238994, 43.912052], [5.651969, 2.7e-05, 21.978717], [5.651969, 2.7e-05, 29.954486], [5.651969, 2.7e-05, 37.930255], [5.651969, 2.7e-05, 45.906024], [2.826031, 2.826027, 29.954486], [2.826031, 2.826027, 37.930255], [2.826031, 2.826027, 45.906024], [-0.0, -0.0, 23.97266], [-0.0, -0.0, 31.948429], [-0.0, -0.0, 39.924198], [2.826, 2.826, 23.97266], [2.826, 2.826, 31.948429], [2.826, 2.826, 39.924198], [2.826, 2.826, 0.0], [-0.0, -0.0, 27.960544], [-0.0, -0.0, 35.936313], [-0.0, -0.0, 43.912082], [2.826, 2.826, 27.960544], [2.826, 2.826, 35.936313], [2.826, 2.826, 43.912082], [2.826033, 5.651982, 25.966602], [2.826033, 5.651982, 33.942371], [2.826033, 5.651982, 41.91814], [5.651967, 2.825982, 25.966602], [5.651967, 2.825982, 33.942371], [5.651967, 2.825982, 41.91814], [2.825967, 1.8e-05, 21.978717], [2.825967, 1.8e-05, 29.954486], [2.825967, 1.8e-05, 37.930255], [2.825967, 1.8e-05, 45.906024], [3.3e-05, 2.826018, 29.954486], [3.3e-05, 2.826018, 37.930255], [3.3e-05, 2.826018, 45.906024]]}, "structure_after_relaxing_A": {"symbols": ["O", "O", "O", "O", "O", "O", "O", "O", "O", "O", "O", "O", "O", "O", "O", "O", "O", "O", "O", "O", "O", "O", "O", "O", "O", "O", "O", "O", "O", "O", "O", "O", "O", "Nb", "Nb", "Nb", "Nb", "Nb", "Nb", "Nb", "Nb", "Nb", "Nb", "Nb", "K", "K", "K", "K", "K", "K", "K", "K", "K", "K", "K", "O", "O", "O", "O", "O", "O", "O", "O", "O", "O", "O", "O", "O", "O", "O", "O", "O", "O", "O", "O", "O", "O", "O", "O", "O", "O", "O", "O", "O", "O", "O", "O", "O", "O", "O", "O", "O", "O", "O", "Ta", "Ta", "Ta", "Ta", "Ta", "Ta", "Ta", "Ta", "Ta", "Ta", "Ta", "Ta", "Ta", "K", "K", "K", "K", "K", "K", "K", "K", "K", "K", "K", "K", "K"], "cell": [[5.652, 0.0, 0.0], [0.0, 5.652, 0.0], [0.0, 0.0, 47.899967]], "positions": [[1.414281, 1.414051, 47.902033], [1.413109, 1.412932, 7.992041], [1.413126, 1.412921, 15.984459], [4.239109, 1.413068, 7.992481], [4.23912, 1.413075, 15.983874], [1.414063, 4.237813, 47.902033], [1.412891, 4.238932, 7.992041], [1.412908, 4.238943, 15.984459], [4.238891, 4.239068, 7.992481], [4.238902, 4.239061, 15.983874], [5.652281, 5.651653, 1.998518], [5.651492, 5.651653, 9.990326], [5.652035, 5.651653, 17.982974], [2.825794, 2.825653, 1.995841], [2.826508, 2.825653, 9.990326], [2.825821, 2.825653, 17.982977], [1.413123, 1.412971, 3.997267], [1.413109, 1.412932, 11.988611], [1.41309, 1.4129, 19.978975], [4.239025, 1.413122, 3.99748], [4.239109, 1.413068, 11.988171], [4.239083, 1.413094, 19.979265], [1.412905, 4.238893, 3.997267], [1.412891, 4.238932, 11.988611], [1.412872, 4.238964, 19.978975], [4.238807, 4.239014, 3.99748], [4.238891, 4.239068, 11.988171], [4.238865, 4.239042, 19.979265], [-0.000403, 0.000347, 5.994605], [0.000508, 0.000347, 13.986457], [2.826272, 2.826347, 5.993417], [2.825492, 2.826347, 13.986457], [2.826198, 2.826347, 21.979775], [-2.6e-05, 0.0, 0.001098], [0.0, 0.0, 7.992261], [3.8e-05, 0.0, 15.984501], [2.826, 2.826, 7.992261], [2.825973, 2.826, 15.984503], [-4.6e-05, 0.0, 3.99649], [0.0, 0.0, 11.988391], [-8.1e-05, 0.0, 19.980933], [2.825958, 2.826, 3.99483], [2.826, 2.826, 11.988391], [2.825997, 2.826, 19.980935], [2.82601, 5.651693, 2.001941], [2.825328, 5.651693, 9.990326], [2.825985, 5.651693, 17.981613], [5.9e-05, 2.825693, 2.001972], [0.000672, 2.825693, 9.990326], [-1.7e-05, 2.825693, 17.981604], [2.826005, 0.000307, 5.99471], [2.826672, 0.000307, 13.986457], [5.651935, 2.826307, 5.994707], [5.651328, 2.826307, 13.986457], [5.651959, 2.826307, 21.972358], [1.412995, 1.412992, 23.971524], [1.413001, 1.413006, 31.948398], [1.413089, 1.413053, 39.924486], [4.238999, 1.413007, 23.97156], [4.239001, 1.412994, 31.94846], [4.239001, 1.413037, 39.924471], [4.237943, 1.414119, 0.001992], [1.412993, 4.23902, 23.971524], [1.412999, 4.239006, 31.948398], [1.413087, 4.238959, 39.924486], [4.238997, 4.238981, 23.97156], [4.238999, 4.238994, 31.94846], [4.238999, 4.238951, 39.924471], [4.237941, 4.237869, 0.001992], [9.7e-05, 5.651973, 25.967093], [3.1e-05, 5.651973, 33.942371], [8.3e-05, 5.651973, 41.917145], [2.825957, 2.825973, 25.9671], [2.825969, 2.825973, 33.942371], [2.826118, 2.825973, 41.918638], [1.413068, 1.413005, 27.960396], [1.413001, 1.413006, 35.936344], [1.41314, 1.413049, 43.913184], [4.239066, 1.413, 27.960309], [4.239001, 1.412994, 35.936283], [4.239069, 1.413024, 43.913139], [1.413066, 4.239007, 27.960396], [1.412999, 4.239006, 35.936344], [1.413138, 4.238963, 43.913184], [4.239064, 4.238988, 27.960309], [4.238999, 4.238994, 35.936283], [4.239067, 4.238964, 43.913139], [5.651959, 2.7e-05, 21.97978], [5.651945, 2.7e-05, 29.954672], [5.651969, 2.7e-05, 37.930255], [5.652037, 2.7e-05, 45.903931], [2.826054, 2.826027, 29.954669], [2.826031, 2.826027, 37.930255], [2.826097, 2.826027, 45.906635], [2.9e-05, 0.0, 23.973049], [0.0, 0.0, 31.948429], [4.3e-05, 0.0, 39.923735], [2.825954, 2.826, 23.973055], [2.826, 2.826, 31.948429], [2.826044, 2.826, 39.924252], [2.826124, 2.826, 0.000926], [6.2e-05, 0.0, 27.96069], [0.0, 0.0, 35.936313], [0.000112, 0.0, 43.910614], [2.826062, 2.826, 27.960697], [2.826, 2.826, 35.936313], [2.826112, 2.826, 43.91258], [2.826061, 5.651982, 25.965813], [2.826033, 5.651982, 33.942371], [2.826096, 5.651982, 41.918666], [5.652013, 2.825982, 25.965795], [5.651967, 2.825982, 33.942371], [5.652075, 2.825982, 41.918653], [2.825912, 1.8e-05, 21.972375], [2.825999, 1.8e-05, 29.954353], [2.825967, 1.8e-05, 37.930255], [2.826012, 1.8e-05, 45.91007], [2.2e-05, 2.826018, 29.954349], [3.3e-05, 2.826018, 37.930255], [0.000105, 2.826018, 45.910047]]}}, "run_times": ["r²SCAN relaxation of a strained layer in the DFT code, 4 runs (20 atoms): 16 to 53 s each on 16 vCPUs (AMD EPYC, Intel Xeon).", "r²SCAN bands and permittivity of a strained layer in the DFT code, 2 runs (20 atoms): 48 to 78 s each on 16 vCPUs (AMD EPYC, Intel Xeon).", "r²SCAN, HSE06, dielectric-dependent hybrid and spin–orbit levels of a strained layer in the DFT code, 2 runs (20 atoms): 62 to 92 s each on 16 vCPUs (AMD EPYC).", "r²SCAN relaxation of the superlattice (120 atoms): 123 s on 16 vCPUs (AMD EPYC)."]}